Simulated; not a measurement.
{"formula": "La4O4Se3", "space_group": "Amm2", "property": "vacancy", "of": {"defect": "Se vacancy", "site": ["Se", "4c", 0.3549, 0, 0.3568], "charge": 0}, "method": {"name": "r²SCAN supercell, relaxed in a fixed cell", "program": "dft", "known_error": "In 25 pure metals the vacancy's energy was 0.3 eV from the measured one on average and up to 1.1 eV off, and five vacancies other than O's in compounds with a gap were 0.2 to 1.1 eV too low; no alloy or metallic compound was checked, and of magnetic compounds only two oxides, whose O vacancies were 0.3 and 0.9 eV too high."}, "notes": ["It is in a supercell of 66 atoms that repeats every 12.3 Å.", "In the compound the chemical potential of Se is at most its element's, and wherever it is lower, the vacancy costs less by as much.", "Only the neutral defect was calculated, though in a crystal with a gap a charged one may cost less.", "An element's sites are numbered in the order in which the structure lists them.", "The remaining notes are on the crystal's structure and ground state.", "The gap in r²SCAN is typically 20 to 30% too narrow, by our tests."], "structure": {"cell": {"a": 8.57, "b": 4.107, "c": 13.242}, "sites": [["La", "2a", 0, 0, 0], ["La", "2b", 0.5, 0, 0.0174], ["La", "4c", 0.2368, 0, 0.6844], ["O", "2a", 0, 0, 0.5864], ["O", "2b", 0.5, 0, 0.6148], ["O", "4c", 0.2439, 0, 0.0892], ["Se", "2a", 0, 0, 0.3105], ["Se", "4c", 0.3549, 0, 0.3568]], "relaxed_in": "r²SCAN", "starting_structure": "a measured one from the Crystallography Open Database"}, "values": {"formation_energy_with_its_atom_put_in_its_element_eV": 0.69, "the_same_with_no_atom_moved_eV": 1.69, "element_as": "trigonal Se (space group P3_121)", "change_of_net_moment_muB": 0.0}, "ground_state": {"method": "r²SCAN", "program": "dft", "energy_above_hull_meV_per_atom": 0, "magnetic_order": "none"}, "notes_on_the_results": {"notes": ["Of the sites that DFT relaxed, the cheapest is Se2.", "Relaxing moves the nearest atom, Se, by 1.17 Å inwards. The distances that shorten by 0.4 Å or more, to under 3.6 Å, are 2 La–Se from 4.66 to 3.50 Å and 2 O–Se from 4.00 to 3.54 Å.", "The crystal's gap in r²SCAN is 1.83 eV, and the vacancy leaves no level deep in it, and no free electrons or holes.", "A learned potential (PET-OMat) gave DFT its first guesses, and found no other low minimum by pushing the atoms around this vacancy. From the undistorted crystal, DFT reached the same energy. Five further starting structures for DFT, on one of the sites, had a new bond or two between the vacancy's anions, or one anion moved into the empty site. Those gave no clearly lower form. Also relaxed: Se1 from a starting structure with bonded anions, 0.03 eV higher (its largest move is Se's 1.04 Å and its shortest new contact is Se–Se at 2.50 Å); Se1 from its first guess, 0.22 eV higher (its largest move is Se's 0.96 Å and its shortest new contact is La–Se at 3.35 Å)."]}, "run_times": {"this_property": ["The learned potential PET-OMat, relaxations of a supercell with a vacancy (65 atoms, 2 defect positions): 39 s on 16 vCPUs (Intel Xeon).", "r²SCAN relaxation in a fixed cell, 10 runs (4 k-points): from 23 s (65 atoms, 7 steps) to 1.8 min (65 atoms, 19 steps) on 16 vCPUs (AMD EPYC), summing to 9.3 min.", "r²SCAN single point, 20 runs (65 atoms): from 20 s to 1.8 min (both of those: 4 k-points, spin-polarised) on 16 vCPUs, summing to 12 min.", "r²SCAN single point, 4 runs: from 8 s (11 atoms, 24 k-points) to 52 s (65 atoms, 4 k-points) on 4 vCPUs (AMD EPYC), summing to 2.0 min.", "Together these used 6.1 vCPU-hours.", "Its runs, timed or not, include those on the perfect crystal, but not any shared ones behind its element's energy."]}}